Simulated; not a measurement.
{"formula": "HfV3Ga2N2", "space_group": "P3m1", "property": "magnetocrystalline anisotropy and orbital moments", "method": {"name": "r²SCAN with spin–orbit coupling, in the projected form, by second variation, summed by tetrahedra, without the spins' canting", "program": "dft", "known_error": "On 20 ferromagnetic metals in our tests, given their measured structures and orders, it had the measured easy direction for 16 and the anisotropy constant within a factor of two for 10, but another order can reverse its sign. r²SCAN has no unique form for spins that can tilt. On 60 random magnets with small cells, in the DFT code but with smearing, older PAW data and coarser k-meshes, the spin–orbit part in its multicollinear form, which we trust less, differed from the projected form's by a median of 21%, and had the other sign for 6."}, "notes": ["With so heavy an element, second variation can be a third off a self-consistent result.", "The anisotropy is for 0 K, and includes the dipolar energy. We haven't tested the orbital moments against measurements.", "The remaining notes are on the crystal's structure and ground state.", "r²SCAN can give a metal moments that are too large, or that the real one lacks, and can choose the wrong order."], "caution": "The crystal's structure or ground state is in some doubt; see the notes after the results.", "structure": {"cell": {"a": 2.998, "c": 13.005}, "sites": [["Hf", "1a", 0, 0, 0], ["V", "1a", 0, 0, 0.3346], ["V", "1b", "1/3", "2/3", 0.4933], ["V", "1b", "1/3", "2/3", 0.8139], ["Ga", "1a", 0, 0, 0.6533], ["Ga", "1b", "1/3", "2/3", 0.1764], ["N", "1c", "2/3", "1/3", 0.4138], ["N", "1c", "2/3", "1/3", 0.8952]], "relaxed_in": "r²SCAN", "starting_structure": "a calculated one from the Open Quantum Materials Database"}, "values": {"anisotropy_constant_MJ_per_m3": 0.16, "anisotropy_energy_meV_per_magnetic_atom": 0.052, "easy_axis": "[0.50 1 −0.19]", "hard_axis": "[0.50 1 0.21]", "direction_is_clear_of_the_k_point_error": true, "orbital_moments_μB": {"spins along [0.50 1 −0.19]": {"Hf": -0.005, "V1": -0.001, "V2": -0.004, "V3": -0.017}, "spins along a": {"Hf": -0.001, "V1": -0.009, "V2": -0.012, "V3": -0.017}}}, "ground_state": {"method": "r²SCAN", "program": "dft", "energy_above_hull_meV_per_atom": 106, "magnetic_order": "antiferromagnetic", "kind_of_order_is_decided_in_this_method": false}, "notes_on_the_results": {"notes": ["In the calculated order, spins are opposed in 2/3 of the V2–V2 pairs at 3.00 Å and in 2/3 of the V3–V3 pairs at 3.00 Å. An element's sites are numbered as they come in the structure. The real crystal's pattern can be another.", "Spin–orbit coupling is added to the collinear state by second variation. In r²SCAN the spin moments within atomic spheres are Hf ±0.04, V1 ±0.24, V2 ±0.55, V3 ±1.03 μB.", "The easiest direction is [0.50 1 −0.19]. Spins along a cost 0.052 meV per magnetic atom more, and along [0.50 1 0.21], the hardest, 0.073. The barrier between the first two is K = 0.164 MJ/m³, to within about 0.022 from the k-points and how they are summed. The order has less symmetry than the crystal, and this is for the domain whose spins are reversed by the shortest step along [110] and kept by that along a.", "In meV per magnetic atom, the energy along a less that along [0.50 1 −0.19] is made of +0.046 from spin–orbit coupling in second variation with smearing, +0.014 from removing the smearing and −0.008 from the dipolar fields between the atoms (without a sample's shape). Half the change in each element's spin–orbit energy is Hf +0.032, V +0.006, Ga +0.006, N +0.001. That splits what two elements cause together equally between them, and would add up to the first part if second order were exact.", "Orbital moments are means over a site's atoms, projected on orthogonalised (Löwdin) atomic orbitals, in second variation, and positive where parallel to the atom's spin.", "The dipolar part is summed over the spin density of the run without spin–orbit coupling. It leaves out each atom's field on itself, taking an atom to be all the points that lie nearest to it. With touching spheres as the atoms, it would be −0.007 meV per magnetic atom, in place of −0.008.", "In its projected form, r²SCAN sees the spin density only along the direction that is being tested, so a tilt of the spins away from that direction has no exchange field. Symmetry lets the spins cant when they lie along some of these directions. The projected form leaves out the energy of that canting, which can exceed the whole anisotropy, and reverse its sign.", "The finest k-mesh has 1,600 points. The directions' energies are summed on it by tetrahedra, which have no smearing but converge more slowly with the k-mesh. The density, the spin and orbital moments and the elements' shares have a Gaussian smearing of 0.1 eV. The PAW data and the cutoff, of 561 eV, are the defaults of the DFT code.", "The remaining notes are on the crystal's structure and ground state.", "The magnetic order is undecided, since the lowest states are too close to rank with confidence.", "In its magnetic order, a distortion shifts atoms by up to 0.01 Å, which is averaged out in the structure that is given."]}, "run_times": {"this_property": ["r²SCAN single point (16 atoms, 200 k-points, spin-polarised): 84 s on 8 vCPUs (Intel Xeon).", "NumPy and SciPy, dipolar sum over the spin density: 7 s on 8 vCPUs (Intel Xeon).", "r²SCAN single point with force-theorem magnetic anisotropy, continued from the converged state (16 atoms, 200 k-points, 1,600-point k-mesh for the non-self-consistent bands, spin-polarised): 14 min on 8 vCPUs (Intel Xeon).", "Together these used 2.0 vCPU-hours."]}}